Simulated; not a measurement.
{"formula": "LuCuSn", "space_group": "P6_3mc", "property": "Seebeck coefficient against doping and temperature", "of": {"carriers": "electrons"}, "method": {"name": "Boltzmann equation at a constant relaxation time, on HSE06's bands with spin–orbit coupling, as our own script fitted them to its levels and r²SCAN's", "program": "The DFT code and BoltzTraP2 26.3.1", "known_error": "In our tests on five undoped semimetals at 300 K, it had the wrong sign in two, and missed the measured coefficients by 8 to 79 μV/K, while it gave another, Fe₂VAl, a false gap of about 1 eV. In later tests with the DFT code on ScAs and WSi₂, whose bands overlap by over 1 eV, it had the right signs, and missed their small coefficients by up to 7 μV/K. Our only test on a doped crystal whose bands overlap by over 0.1 eV in r²SCAN was Cu₃SbSe₄, which is really a semiconductor, and there it missed measured coefficients by up to 370 μV/K."}, "notes": ["Each mass is that of one parabolic band with as many electrons and the same conductivity or Seebeck coefficient. Those are of the electrons alone, and count the undoped crystal's own among them.", "The values without an axis are for grains of all orientations side by side.", "While one sign of carrier conducts, the coefficient depends on how the relaxation time changes with energy, and not on its length. The second set of values has scattering in proportion to the density of states, which in doped crystals missed measurements by more, nearly always falling short, and sometimes had the wrong sign. Among undoped semimetals it had the measured sign in CoSi, NbP, NbAs, TaAs and ScAs, but on r²SCAN's bands not in Fe₂VAl.", "Doping only moves the Fermi level in the static crystal's bands, which is crude at 10²¹ per cm³. Phonon drag and polarons are left out, and whether the crystal can be so doped or so heated isn't calculated.", "The remaining notes are on the crystal's structure and ground state.", "A real form can lie above another if it is made at high pressure or temperature. DFT can also misrank two forms, as r²SCAN puts rutile above anatase, and hcp Co above bcc."], "caution": "Some of these results are doubtful; see the notes after them.", "values": {"net_doping_per_cm3": [1e+18, 1e+19, 1e+20, 1e+21], "seebeck_coefficient_microvolt_per_K": {"300 K": [-9, -9, -9, -8], "600 K": [-18, -18, -18, -17], "900 K": [-26, -26, -26, -25]}, "seebeck_coefficient_with_scattering_by_density_of_states_microvolt_per_K": {"300 K": [2, 2, 3, 5], "600 K": [3, 3, 4, 9], "900 K": [1, 1, 3, 11]}, "seebeck_coefficient_by_axis_microvolt_per_K": {"a": {"300 K": [-9, -9, -9, -8], "600 K": [-19, -19, -18, -16], "900 K": [-27, -27, -27, -24]}, "c": {"300 K": [-8, -8, -8, -10], "600 K": [-14, -15, -15, -21], "900 K": [-19, -19, -21, -32]}}, "conductivity_over_relaxation_time_1e18_per_ohm_m_s": {"300 K": [130, 130, 130, 160], "600 K": [130, 130, 130, 160], "900 K": [130, 130, 130, 160]}, "conductivity_over_relaxation_time_by_axis_1e18_per_ohm_m_s": {"a": {"300 K": [170, 170, 170, 210], "600 K": [170, 170, 170, 210], "900 K": [170, 170, 170, 200]}, "c": {"300 K": [58, 58, 59, 72], "600 K": [58, 58, 60, 73], "900 K": [60, 60, 61, 74]}}, "undoped_seebeck_coefficient_microvolt_per_K": {"300 K": -9, "600 K": -18, "900 K": -26}, "undoped_seebeck_coefficient_with_scattering_by_density_of_states_microvolt_per_K": {"300 K": 2, "600 K": 3, "900 K": 1}, "undoped_seebeck_coefficient_by_axis_microvolt_per_K": {"a": {"300 K": -9, "600 K": -19, "900 K": -27}, "c": {"300 K": -8, "600 K": -14, "900 K": -18}}, "undoped_conductivity_over_relaxation_time_1e18_per_ohm_m_s": {"300 K": 130, "600 K": 130, "900 K": 130}, "undoped_conductivity_over_relaxation_time_by_axis_1e18_per_ohm_m_s": {"a": {"300 K": 170, "600 K": 170, "900 K": 170}, "c": {"300 K": 58, "600 K": 58, "900 K": 60}}, "undoped_carriers_of_each_sign_per_cm3": {"300 K": 5.8e+20, "600 K": 6e+20, "900 K": 6.3e+20}, "fermi_level_above_the_conduction_band_bottom_eV": {"300 K": [0.29, 0.3, 0.31, 0.48], "600 K": [0.29, 0.29, 0.31, 0.47], "900 K": [0.28, 0.28, 0.3, 0.46]}, "conductivity_mass_in_electron_masses": {"300 K": [0.29, 0.29, 0.3, 0.36], "600 K": [0.3, 0.3, 0.31, 0.37], "900 K": [0.32, 0.32, 0.33, 0.38]}, "seebeck_mass_in_electron_masses": {"300 K": [0.77, 0.77, 0.77, 0.82], "600 K": [0.79, 0.79, 0.79, 0.84], "900 K": [0.8, 0.8, 0.81, 0.85]}, "highest_power_factor_over_relaxation_time_1e10_W_per_m_K2_s": {"300 K": 1.1, "600 K": 4.6, "900 K": 10}, "doping_at_that_power_factor_per_cm3": {"300 K": 1e+21, "600 K": 1e+21, "900 K": 1e+21}, "seebeck_coefficient_at_that_power_factor_microvolt_per_K": {"300 K": -8, "600 K": -17, "900 K": -25}, "overlap_of_these_bands_eV": 1.29}, "structure": {"cell": {"a": 4.457, "c": 7.114}, "sites": [["Lu", "2a", 0, 0, 0], ["Cu", "2b", "1/3", "2/3", 0.1679], ["Sn", "2b", "1/3", "2/3", 0.7689]], "relaxed_in": "r²SCAN", "starting_structure": "a calculated one from the Materials Project"}, "ground_state": {"method": "r²SCAN", "program": "dft", "energy_above_hull_meV_per_atom": 14, "magnetic_order": "none"}, "notes_on_the_results": {"notes": ["The bands are r²SCAN's, corrected by a fit to HSE06's own levels at 62 k-points. Near the edges the fit misses a point that is left out of it by about 22 meV, on average.", "The bands have an overlap of 1.29 eV, against an overlap of 1.10 eV in r²SCAN with spin–orbit coupling. A narrow gap or an overlap can change much with the method, and these results with it. HSE06 was made self-consistent on a thin k-mesh, which can widen a narrow gap by about 0.05 eV.", "Within 0.3 eV of their bottom, the conduction bands have minima at M (3 valleys). Near the valence band's top the fit misses one of HSE06's own levels by 54 meV. Valleys with a barrier of under 15 meV between them count as one.", "BoltzTraP2 interpolated the bands from 745 k-points that symmetry leaves distinct, and misses further points in and around the overlap by about 3 meV.", "If the real crystal has a gap, even HSE06 may leave it too narrow or closed, since the structure was relaxed without one, which can move the bonds that set it.", "The undoped crystal's own electrons and holes change the coefficient by 10 μV/K or more up to 10²¹ per cm³ at 300 K, up to 10²¹ at 600 K and up to 10²¹ at 900 K, and the second set's often at heavier doping and lower temperature too. Those values hang on the overlap, and on giving electrons and holes the same relaxation time.", "The undoped values hang on the overlap, and the coefficient above all on the assumption that electrons and holes have the same relaxation time. At 300, 600 and 900 K the two sets disagree even in its sign, so the bands alone don't settle it.", "The highest power factor is sought among the dopings of 10¹⁷ to 10²¹ per cm³ that give the coefficient the carriers' own sign, and leave the Fermi level within 0.5 eV of the overlap. At 300, 600 and 900 K it is still rising at one of those limits. At 300, 600 and 900 K its coefficient is under 100 μV/K in size, so the carriers' own conduction of heat would leave a poor thermoelectric.", "The remaining notes are on the crystal's structure and ground state.", "The crystal lies 14 meV per atom above another structure of this formula, one built by analogy with a form of LuAuSn, in space group F-43m."]}, "run_times": {"this_property": ["r²SCAN+SOC single point with band energies, 9 runs (6 atoms, 486 k-points): from 14 s (bands at 9 k-points) to 37 s (bands at 125 k-points) on 16 vCPUs (AMD EPYC), summing to 4.1 min.", "Gaussian-process model of a hybrid's correction to the bands, 5 runs: 1 to 2 s each on 4 vCPUs (AMD EPYC), summing to 9 s.", "HSE06+SOC single point with band energies, 4 runs (6 atoms, 48 k-points, light settings): from 2.2 min to 2.8 min (both of those: bands at 12 k-points) on 16 vCPUs (AMD EPYC), summing to 10 min.", "BoltzTraP2, band interpolation and Boltzmann transport (6 atoms, 22 bands, 745 irreducible k-points): 66 s on 4 vCPUs (AMD EPYC).", "BoltzTraP2, band interpolation and search for valleys (6 atoms, 22 bands, 745 irreducible k-points): 45 s on 4 vCPUs (AMD EPYC).", "Together these used 3.9 vCPU-hours."]}}